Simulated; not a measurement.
{"formula": "Mg30ZnCoO32", "space_group": "P4/mmm", "property": "effective masses", "method": {"name": "r²SCAN+U without spin–orbit coupling or phonons, as the bare bands' conductivity masses, averaged over each edge's carriers at 300 K", "program": "The DFT code and BoltzTraP2 26.3.1"}, "notes": ["A carrier's mass is the harmonic mean over directions.", "The distance to the next band is the least at one k-point, among the states within 0.1 eV of the edge.", "The masses are averaged over magnetic domains.", "A density-of-states mass is that of one band with both spins which would hold as many carriers.", "The moments are held in their order, which a real crystal may have lost at 300 K. Another order, even of nearly the same energy, can halve or double a heavy mass.", "Values are capped at 50 mₑ. A heavier mass is only rough, and the interpolation's noise can make it far too light.", "The calculated cell is nearly 32 copies of a smaller one. That folds the bands, so the next band can be the same one, brought from another wavevector.", "These masses can depend strongly on the U, and with the same U two codes differed by a quarter in one of our tests. Real carriers in such a crystal may hop as small polarons, which are left out.", "The remaining notes are on the crystal's structure and ground state.", "In our tests on oxides, the gap in r²SCAN with a U missed measured ones by 0.5 eV on average, and was about as often too wide as too narrow.", "r²SCAN+U can choose the wrong magnetic order, or give one to a crystal that really has none."], "caution": "Some of these results are doubtful; see the notes after them.", "values": {"electron_mass_mₑ": "over 50", "electron_masses_by_direction_mₑ": {"in the ab plane": "over 50", "along c": "over 50"}, "electron_density_of_states_mass_mₑ": 14, "effective_density_of_conduction_states_at_300_K_per_cm3": 1.3e+21, "distance_to_the_next_conduction_band_of_its_spin_eV": 0.98, "distance_to_the_conduction_bottom_of_the_other_spin_eV": 1.03, "hole_mass_mₑ": 2.0, "hole_masses_by_direction_mₑ": {"in the ab plane": 17, "along c": 0.72}, "hole_density_of_states_mass_mₑ": 2.5, "effective_density_of_valence_states_at_300_K_per_cm3": 1e+20, "distance_to_the_next_valence_band_of_its_spin_eV": 0.27, "distance_to_the_valence_top_of_the_other_spin_eV": 0.27}, "structure": {"cell": {"a": 8.417, "c": 8.417}, "sites": [["Mg", "1a", 0, 0, 0], ["Mg", "1b", 0, 0, 0.5], ["Mg", "2e", 0, 0.5, 0.5], ["Mg", "2f", 0, 0.5, 0], ["Mg", "4j", 0.2501, 0.2501, 0], ["Mg", "4k", 0.2502, 0.2502, 0.5], ["Mg", "8s", 0.2501, 0, 0.25], ["Mg", "8t", 0.2501, 0.5, 0.25], ["Zn", "1c", 0.5, 0.5, 0], ["Co", "1d", 0.5, 0.5, 0.5], ["O", "2g", 0, 0, 0.25], ["O", "2h", 0.5, 0.5, 0.2498], ["O", "4i", 0, 0.5, 0.25], ["O", "4l", 0.2498, 0, 0], ["O", "4m", 0.2498, 0, 0.5], ["O", "4n", 0.247, 0.5, 0], ["O", "4o", 0.2469, 0.5, 0.5], ["O", "8r", 0.2504, 0.2504, 0.25]], "relaxed_in": "r²SCAN+U (U = 2.3 eV on Co)", "starting_structure": "a calculated one from the Materials Project"}, "ground_state": {"method": "r²SCAN+U", "program": "dft", "energy_above_hull_meV_per_atom": 3, "magnetic_order": "ferromagnetic", "kind_of_order_is_decided_in_this_method": false}, "notes_on_the_results": {"notes": ["Electrons: 2200 mₑ in the ab plane and 390 along c, with a harmonic mean of 860. Their density-of-states mass, that of one band with both spins which would hold as many carriers as all their valleys do, is 13.6 mₑ. At the edge's own wavevector, the next band of its spin lies 1.30 eV higher. Among the states within 0.1 eV of the edge, that vertical distance falls to about 0.98 eV. The other spin's edge lies about 1.03 eV higher.", "The remaining notes are on the crystal's structure and ground state.", "The magnetic order is undecided, since the lowest states are too close to rank with confidence. The spins lie 8.4 Å or more apart and hardly couple, so they would be paramagnetic at all but the lowest temperatures."], "on_the_method": {"known_error": "We have no test on magnets or on bands as narrow as its electrons', whose masses depend strongly on the functional and the U, and whose real carriers often hop as small polarons."}}, "run_times": {"this_property": ["r²SCAN+U single point with band energies, 9 runs (64 atoms, 80 k-points, spin-polarised): from 80 s (bands at 110 k-points) to 7.4 min (bands at 160 k-points) on 16 vCPUs, summing to 35 min.", "BoltzTraP2, band interpolation and Boltzmann transport (64 atoms, 5 bands, 472 irreducible k-points): 3 s on 4 vCPUs (AMD EPYC).", "Together these used 9.3 vCPU-hours."]}}